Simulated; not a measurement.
{"formula": "MoFePt2", "space_group": "I4/mmm", "property": "relaxed structure and formation energy", "method": {"name": "r²SCAN", "program": "dft", "known_error": "On magnetic metals in our tests, it missed measured formation enthalpies by 0.08 eV per atom and volumes by 2% on average. Its competing phases and elements may have used any of our builds. Put on one zero, their energies agreed within 0.13 meV per atom in nine of ten, but about one magnetic run in fifty ended in another state."}, "notes": ["A learned potential took the relaxation's first steps, and DFT finished it. No distortion of lower symmetry was looked for, except any that an order of spins or orbitals brings, so the crystal may be unstable against one.", "The values with spin–orbit coupling rest on a further run, with no atom moved and the spins started along c. All the others leave it out.", "The hull is built from a list of measured and predicted phases of these elements, in the same method. Most of those were relaxed by a learned potential and then loosely by DFT, which in a few left the potential's cell as it was.", "In our tests the cohesive energies of 22 transition metals missed by 0.4 eV per atom on average, and a compound carries its elements' errors in proportion.", "The states at the Fermi level are averaged over about 0.1 eV.", "The formation energy is relative to bcc Mo, ferromagnetic bcc Fe and fcc Pt.", "Our list of phases has no other structure of this formula, so none was compared.", "r²SCAN puts the magnetic metals Cr, Fe and Co too low in energy beside many of their compounds, so one that has been made can seem unstable, most of all where that element is among its competing phases. In our tests, the formation energies of CoSb, Co₂P, Zr₂Co, HfCo₂, FeGe, FeSi and Cr₃Si lay about 0.1 to 0.2 eV per atom above measured ones, but those of Pt's alloys with Cr or Fe (CrPt₃, FePt, FePt₃ and Fe₃Pt) lay about as far below.", "r²SCAN can give a metal moments that are too large, or that the real one lacks, and can choose the wrong order."], "structure": {"cell": {"a": 3.838, "c": 7.889}, "sites": [["Mo", "2a", 0, 0, 0], ["Fe", "2b", 0, 0, 0.5], ["Pt", "4d", 0, 0.5, 0.25]], "relaxed_in": "r²SCAN", "before_relaxation": {"source": "a calculated one from the Alexandria database", "space_group": "I4/mmm", "cell": {"a": 3.838, "c": 7.957}, "sites": [["Mo", "2a", 0, 0, 0], ["Fe", "2b", 0, 0, 0.5], ["Pt", "4d", 0, 0.5, 0.25]]}}, "values": {"formation_energy_eV_per_atom": -0.266, "energy_above_hull_meV_per_atom": 79, "cohesive_energy_eV_per_atom": 5.68, "band_gap_eV": 0.0, "states_at_fermi_level_per_eV_per_atom": 0.56, "unenhanced_sommerfeld_coefficient_mJ_per_K2_per_mol_of_atoms": 1.32, "density_g_per_cm3": 15.49, "volume_Å3_per_atom": 14.53, "magnetic_order": "ferrimagnetic", "kind_of_order_is_decided_in_this_method": true, "net_moment_μB_per_formula_unit": 2.0, "formation_energy_with_spin_orbit_eV_per_atom": -0.257, "band_gap_with_spin_orbit_eV": 0.0, "states_at_fermi_level_with_spin_orbit_per_eV_per_atom": 0.58, "dimensions_of_bonding": 3, "is_polar": false, "nearest_neighbours_Å": {"Mo–Fe": 2.71, "Pt–Pt": 2.71}, "neighbours": {"Mo": "4 Fe at 2.71 Å and 8 Pt at 2.75 Å [cuboctahedron]", "Fe": "4 Mo at 2.71 Å and 8 Pt at 2.75 Å [cuboctahedron]", "Pt": "4 Pt at 2.71 Å, 4 Mo at 2.75 Å and 4 Fe at 2.75 Å [cuboctahedron]"}, "shortest_distances_of_other_pairs_Å": {"Mo–Mo": 3.84, "Fe–Fe": 3.84}, "lowest_mixture_of_other_formulas": [{"formula": "FePt", "space_group": "P4/mmm", "share_of_atoms": 0.5, "formation_energy_eV_per_atom": -0.341, "structure_is_from": "the Materials Project"}, {"formula": "MoPt", "space_group": "Pmma", "share_of_atoms": 0.5, "formation_energy_eV_per_atom": -0.348, "structure_is_from": "the Materials Project"}], "energy_above_that_mixture_meV_per_atom": 79}, "run_times": {"relaxation_and_ground_state": ["The learned potential PET-OMat, first guess at the structure, which DFT may not use (4 atoms): 7 s on 4 vCPUs (AMD EPYC).", "r²SCAN single point, 2 runs (4 atoms, spin-polarised): 22 s (147 k-points) and 23 s (600 k-points, light settings) on 4 vCPUs (Intel Xeon).", "r²SCAN relaxation (4 atoms, 800 k-points, spin-polarised, 6 steps): 27 s on 4 vCPUs (Intel Xeon).", "r²SCAN relaxation, 4 runs (spin-polarised): from 13 s (8 atoms, 300 k-points, 5 steps) to 60 s (8 atoms, 375 k-points, 7 steps) on 16 vCPUs (Intel Xeon), summing to 2.0 min.", "r²SCAN single point, 8 runs: from 6 s (4 atoms, 600 k-points, light settings) to 45 s (8 atoms, 300 k-points, spin-polarised, light settings) on 4 vCPUs (Intel Xeon), summing to 3.1 min.", "r²SCAN single point (16 atoms, 392 k-points, spin-polarised): 32 s on 16 vCPUs (Intel Xeon).", "r²SCAN single point with band energies (4 atoms, 3,456 k-points, bands at 301 k-points, spin-polarised): 21 s on 16 vCPUs (Intel Xeon).", "r²SCAN single point with density of states (4 atoms, 15×15×15 k-mesh, spin-polarised): 13 s on 16 vCPUs (Intel Xeon).", "r²SCAN+SOC single point with density of states (4 atoms, 15×15×15 k-mesh): 33 s on 16 vCPUs (Intel Xeon).", "Together these used 76 vCPU-minutes."]}}